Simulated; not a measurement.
{"property": "capture of carriers at a defect's level", "host": "hexagonal La₂O₃", "formula": "La2O3", "space_group": "P-3m1", "defect": "Cu on a site of La", "symbol": "Cu_La", "level": "(-1/-2)", "series": ["Capture at the levels of Cu_La in hexagonal La₂O₃", "Capture at the (-1/-2) level of Cu_La in hexagonal La₂O₃, alone and with a neighbouring defect", "Capture at the (-1/-2) level of defects on a site of La in hexagonal La₂O₃", "Capture at the (-1/-2) level of Cu on a cation's site, in several hosts"], "method": "Every value is calculated by DFT, and not measured, in our plane-wave PAW DFT code. Each is under its method's name: the screened hybrid HSE06; DD-r²SCAN, which is r²SCAN with a share of 1/ε∞ = 0.225 of unscreened exact exchange; the middle-range hybrid HISS; or plain r²SCAN, whose gap is too narrow. The cell has 120 sites, on r²SCAN's lattice, with one mean-value k-point and smooth cutoffs centred on 510 eV (HSE06 and HISS) and 540 eV (DD-r²SCAN and r²SCAN). Each charge's start came from a search of many sites, shapes and spins in r²SCAN and HSE06. HSE06 relaxed those starts. To find two states that a downhill path joins, one charge's structure is then given the other charge and relaxed. Each method relaxed both states at those spins, and followed each along the line through the minima, with closed shells kept unpolarised. Lower electronic states were searched for at both minima's structures, and not at the other points. The points take a looser SCF tolerance than the default, which moved a test's energy by under 0.2 meV. Where the carrier leaves its orbital on the defect, the difference of the two curves is extended as a straight line. Levels have Kumagai and Oba's correction (Phys. Rev. B 89, 195205), and count from that method's own band edges. The ions beyond the cell are added, as a second vibration that a point charge displaces, to the relaxation energies, Huang–Rhys factors, light, barriers and cross-sections. Cross-sections follow Alkauskas, Yan and Van de Walle (Phys. Rev. B 90, 075202), on each method's anharmonic curves. All take HSE06's electron–phonon coupling with the bands within 26 meV of the edge, uncorrected for the cell's charge, and a point charge's Sommerfeld factor at HSE06's harmonic mean mass. That analysis is by our own code. There is no spin–orbit coupling, dispersion term, vibrational entropy or narrowing of the gap by vibrations.", "lab_check": {"result": "This kind missed most of the marks that were set before it was compared with measurements. Only its levels passed. The figures are HSE06's, mostly for Si, Ge and GaN, and no gate oxide or silicon nitride was checked.", "levels": "Passed in HSE06 and DD-r²SCAN, and missed in the other two. 55 of 57 were found, and missed by 0.13 eV on average (10% of the gap), and by up to 0.67. DD-r²SCAN's missed by 0.13, HISS's by 0.18 and r²SCAN's by 0.28. Differences within a host missed by 0.14 eV, which is 90% of their mean size, though those over 0.2 eV had the right sign in 93% of pairs. The only three in oxides (Ga₂O₃ and ZnO) were all about 0.4 eV too shallow (34 to 71% of their depth). HSE06's gaps of GaN and AlN are 8% too narrow, and the other hybrids' 5 to 16% too wide. Oxides' gaps may be further off.", "relaxation_energies": "Missed. 20 were too large by 0.17 eV on average (53% of the measured mean), as an offset and not a factor, and the other hybrids' were larger still. In GaN about 0.07 eV of that comes from how the measured ones are defined. Changes within a host were good to 28%, and those over 0.1 eV had the right sign in 96% of pairs. Ten phonon energies were 37% too low, largely as they leave out the ions beyond the cell.", "light": "Missed. All 16 energies were too low, by 0.45 eV on average (17%; DD-r²SCAN's missed by 12% and HISS's by 11%) and by up to 1.3 in ZnO, though changes over 0.2 eV within a host all had the right sign. Ten widths in GaN were within 11% on average, but their order was unreliable.", "cross_sections": "Missed badly. 30 of 44 got a value. The 16 that release under three times their relaxation energy were off by a median factor of 10, and by up to 10⁵. The other 14 were off by a median factor of about 6,000, and by up to 10¹⁰ or more, nearly all too low, as were all 7 at attractive centres.", "barriers": "Missed. The cross-sections' own had a value for only 11, which missed by 0.02 eV on average, or as much as their size. Of the 16 classical barriers on the curves, 8 were under 0.1 eV, and the rest were 0.12 to 2.3 eV. So a high barrier or a small cross-section here doesn't show that the real capture is slow."}, "known_error": "A random sample, of 69 levels of 25 defects, was repeated in HSE06 in a cell about twice as large, at one k-point. In gaps over 2 eV the levels moved by 0.3% of the gap on average, the relaxation energies by 1.5% of their mean and the barriers by 5% of theirs. In narrower gaps those were 1.3%, 7% and 27%, the last mostly in a few cases. Cross-sections typically moved under twofold, but at worst by over 10⁵ (in Ge). By the later, fuller set of those repeats, about one in nine distances between the minima, and one in seven Huang–Rhys factors, moved by 10% or more. Searching 26 crossings in all coordinates changed their barriers by about 20% of their mean, and lowered 5 by over 0.1 eV. In a small cell, VASP's HSE06 repeated 172 sums of the two relaxation energies to 0.3% of their mean in the wider gaps, and to 0.5% in the narrower. In one more it ended in another electronic state, and was 55% higher. A barrier that rests on an extended curve is rough. Searching 47 defects again, with three times the random moves, found a state that was over 0.1 eV lower at 5 of their 154 stable charges (3%), all in oxides.", "definitions": "Q is the mass-weighted distance along the straight line from the higher charge's minimum (x = 0) to the lower's (x = 1). A charge's relaxation energy is its energy at the other's structure above its own minimum. Its phonon energy is from the cell's curvature along Q about that minimum, and its Huang–Rhys factor counts the phonons in its relaxation. A barrier on the curves is the least classical energy at which the two states meet, with the carrier at its band's edge. Tunnelling or a crossing off the line can make a real activation energy far lower, and a repulsive centre's field adds to it. Marcus's is (released − λ)²/4λ, for the mean relaxation energy λ, where the two are within twofold. A capture is inverted if it releases more than the final charge's relaxation energy. Light's energies are vertical ones, between the level and that band's edge. They're given where they lie in the gap and both charges keep the carrier on the defect, and don't show that it glows. A width is at half height, for a Gaussian. It takes one vibration along the line for all those in the cell, and so is narrower than they would give wherever soft and stiff ones both take part. A cross-section is for direct capture by many phonons alone, into one final structure, and is the coefficient over √(3kT/m), with the density-of-states mass. It leaves out capture through excited or hydrogen-like states, other vibrations, Auger capture and light, so a real one can be far larger. The carrier is taken to be in its band, though many oxides trap holes by themselves. A host's atom between the sites, with an empty site beside it, has sometimes just swung aside by about 1 Å, with its bonds whole. A small v is a vacancy.", "notes_with_values_in_HSE06_unless_they_name_another_method": ["In this host HSE06 traps a hole with no defect, about 0.29 eV from its band's edge. So a defect binds one only by as much as its level is deeper than that.", "Some of these results are doubtful; see the notes after them."], "band_gap_eV": {"HSE06": 5.24, "DD-r²SCAN": 6.03, "HISS": 5.89, "r²SCAN": 4.23}, "level_above_valence_band_eV": {"HSE06": 2.48, "DD-r²SCAN": 3.16, "HISS": 2.99, "r²SCAN": 1.84}, "distance_between_the_minima_u½Å": {"HSE06": 7.83, "DD-r²SCAN": 7.52, "HISS": 7.52, "r²SCAN": 7.38}, "longest_move_of_an_atom_Å": {"HSE06": 1.13, "DD-r²SCAN": 1.12, "HISS": 1.12, "r²SCAN": 1.12}, "part_of_each_relaxation_energy_from_ions_beyond_the_cell_eV": 0.31, "states": [{"charge": -1, "net_spin_μB": 1, "structure_in_HSE06": "One Cu lies between the sites, with 4 O at 1.92 to 2.12 Å and 2 La at 3.20 Å. A 7-fold site of La is empty, 1.05 Å from the Cu.", "relaxation_energy_eV": {"HSE06": 1.61, "DD-r²SCAN": 1.73, "HISS": 1.75, "r²SCAN": 1.44}, "phonon_energy_meV": {"HSE06": 25, "DD-r²SCAN": 26, "HISS": 26, "r²SCAN": 25}, "Huang_Rhys_factor": {"HSE06": 57.0, "DD-r²SCAN": 59.0, "HISS": 59.0, "r²SCAN": 50.0}}, {"charge": -2, "net_spin_μB": 0, "structure_in_HSE06": "One O lies between the sites, with 4 La at 2.34 to 2.59 Å and 3 O at 2.91 Å. One Cu lies between the sites, with 2 O at 1.86 Å and 2 La at 3.22 to 3.24 Å. A 7-fold site of La is empty, 3.45 Å from the O and 1.06 Å from the Cu. A 4-fold site of O is empty, 1.00 Å from the O and 2.08 Å from the Cu. The two empty sites are 2.45 Å apart. Those two atoms are 3.03 Å apart.", "relaxation_energy_eV": {"HSE06": 2.11, "DD-r²SCAN": 2.13, "HISS": 2.25, "r²SCAN": 1.83}, "phonon_energy_meV": {"HSE06": 22, "DD-r²SCAN": 22, "HISS": 23, "r²SCAN": 22}, "Huang_Rhys_factor": {"HSE06": 87.0, "DD-r²SCAN": 86.0, "HISS": 89.0, "r²SCAN": 74.0}}], "electron_capture": {"reaction": "Cu_La(-1) + e⁻ → Cu_La(-2)", "centre": "repulsive", "energy_released_eV": {"HSE06": 2.76, "DD-r²SCAN": 2.87, "HISS": 2.9, "r²SCAN": 2.39}, "barrier_on_the_curves_eV": {"HISS": 0.09}, "Marcus's_barrier_eV": {"HSE06": 0.11, "DD-r²SCAN": 0.12, "HISS": 0.1, "r²SCAN": 0.09}, "emitted_light_eV": {"HSE06": 0.65, "DD-r²SCAN": 0.75, "HISS": 0.65, "r²SCAN": 0.56}, "its_width_at_0_K_eV": {"HSE06": 0.47, "DD-r²SCAN": 0.48, "HISS": 0.5, "r²SCAN": 0.44}, "absorbed_light_that_frees_the_carrier_eV": {"HSE06": 4.37, "DD-r²SCAN": 4.6, "HISS": 4.65, "r²SCAN": 3.82}, "direct_multiphonon_cross_section_at_300_K_cm²": {"HSE06": 1.7e-18, "DD-r²SCAN": 6.4e-19, "HISS": 2.1e-18, "r²SCAN": 2.2e-18}, "its_range_among_the_hybrids_in_decades": 0.5, "in_HSE06": {"coupling_eV_per_u½Å": 0.0021, "coupling_taken_at": "Cu_La(-2)", "Sommerfeld_factor_at_300_K": 0.052, "coefficient_at_300_K_cm³_per_s": 1.9e-11, "cross_section_cm²": {"150 K": 3.3e-19, "450 K": 4.2e-18}, "its_activation_energy_near_300_K_eV": 0.06}}, "hole_capture": {"reaction": "Cu_La(-2) + h⁺ → Cu_La(-1)", "centre": "attractive", "energy_released_eV": {"HSE06": 2.48, "DD-r²SCAN": 3.16, "HISS": 2.99, "r²SCAN": 1.84}, "barrier_rests_on_an_extended_curve_in": "r²SCAN", "barrier_on_the_curves_eV": {"r²SCAN": 0.08}, "Marcus's_barrier_eV": {"HSE06": 0.05, "DD-r²SCAN": 0.2, "HISS": 0.12, "r²SCAN": 0.01}, "emitted_light_eV": {"HSE06": 0.87, "DD-r²SCAN": 1.43, "HISS": 1.24, "r²SCAN": 0.4}, "its_width_at_0_K_eV": {"HSE06": 0.38, "DD-r²SCAN": 0.39, "HISS": 0.39}, "absorbed_light_that_frees_the_carrier_eV": {"HSE06": 4.58, "DD-r²SCAN": 5.28, "HISS": 5.24, "r²SCAN": 3.67}, "doubts_on_the_cross_section": "With the coupling at Cu_La(-2) instead, HSE06 gives 3.1e-18 cm². An attractive centre often captures much faster through its hydrogen-like states. A value over 1.9e-14 cm² passes what s-wave scattering allows at 300 K, so it only shows that the capture is very fast.", "direct_multiphonon_cross_section_at_300_K_cm²": {"HSE06": 1.3e-15, "DD-r²SCAN": 3e-20, "HISS": 1.8e-18, "r²SCAN": 5e-13}, "its_range_among_the_hybrids_in_decades": 4.6, "in_HSE06": {"coupling_eV_per_u½Å": 0.031, "coupling_taken_at": "Cu_La(-1)", "Sommerfeld_factor_at_300_K": 17.0, "coefficient_at_300_K_cm³_per_s": 1e-08, "cross_section_cm²": {"150 K": 7.5e-16, "450 K": 3.1e-15}, "its_activation_energy_near_300_K_eV": 0.04}}, "agreement_between_methods": {"the_level_lies": {"in the gap's lower half": "HSE06 and r²SCAN", "in the gap's upper half": "DD-r²SCAN and HISS"}, "the_lower_barrier_on_the_curves_is": {"the electron's": "HSE06, DD-r²SCAN and HISS", "neither, within 0.05 eV or both too high": "r²SCAN"}, "the_electron's_capture_is": {"inverted": "HSE06, DD-r²SCAN, HISS and r²SCAN"}, "the_hole's_capture_is": {"inverted": "HSE06, DD-r²SCAN, HISS and r²SCAN"}, "range_of_λ_among_the_hybrids_as_percent_of_its_mean": 7}, "atoms_in_HSE06": {"orbital_that_takes_the_carrier": "By Löwdin's projections at x = 0.5 and one k-point, which can make like atoms differ, it has 62% on Cu1 (mostly d), 15% on O4 (mostly p) and 7% on O3 (mostly p), and 1% on the half of the atoms that is furthest from the defect.", "bonds_and_near_distances_that_change_most_Å_from_-1_to_-2": ["O3–La6 3.812 → 2.589", "O3–Cu1 2.048 → 3.027", "O4–Cu1 2.124 → 2.762", "O4–La5 2.942 → 2.408", "La7–O8 2.847 → 2.516", "La3–O8 2.621 → 2.936"], "columns": "atom | place at x = 0, in Å from the defect's middle | move to x = 1, in Å | moments at x = 0 and 1, in μB | Bader charges likewise", "nearest_atoms": ["Cu1 | -0.41 -0.23 -0.23 | 0.05 0.02 -0.11 | 0.68 0.00 | 1.14 0.58", "O1 | -1.53 1.33 -0.38 | 0.09 -0.03 -0.09 | 0.06 0.00 | -1.34 -1.35", "O2 | 0.38 -1.98 -0.39 | 0.02 0.08 -0.09 | 0.06 0.00 | -1.34 -1.35", "O3 | 0.31 0.19 -2.10 | 0.13 0.07 -1.12 | 0.08 0.00 | -1.35 -1.41", "O4 | -1.50 -0.87 1.48 | -0.29 -0.19 0.38 | 0.10 0.00 | -1.40 -1.45", "O5 | 2.54 1.45 -0.42 | -0.07 -0.01 -0.12 | 0.00 0.00 | -1.37 -1.38", "O6 | 0.40 2.82 1.87 | 0.02 0.07 -0.06 | 0.00 0.00 | -1.45 -1.45", "O7 | 2.64 -1.11 1.87 | 0.01 0.04 -0.03 | 0.00 0.00 | -1.45 -1.45", "La1 | -1.58 -3.18 0.21 | 0.02 0.02 0.01 | 0.00 0.00 | 2.12 2.12", "La2 | -3.55 0.22 0.22 | 0.05 -0.03 0.01 | 0.00 0.00 | 2.12 2.12", "La3 | 0.41 -2.02 -2.88 | -0.01 -0.04 -0.03 | 0.00 0.00 | 2.13 2.12", "La4 | -1.56 1.37 -2.88 | -0.04 0.00 -0.02 | 0.00 0.00 | 2.13 2.11", "O8 | 2.28 -0.90 -4.33 | 0.38 -0.19 -0.18 | 0.00 0.00 | -1.47 -1.45", "La5 | -3.54 -2.06 3.24 | 0.05 0.01 0.02 | 0.01 0.00 | 2.12 2.12", "La6 | 0.41 0.25 -5.91 | 0.02 0.01 0.10 | 0.00 0.00 | 2.13 2.14", "La7 | 4.37 0.25 -5.88 | -0.02 -0.08 0.00 | 0.00 0.00 | 2.13 2.12"]}, "curves_in_HSE06": {"columns": "x | Q in u½Å | the cell's energy in eV above its own minimum, of Cu_La(-1) | of Cu_La(-2). Brackets mark a point that the curve leaves out, as one charge's electrons are changing their state there or before it, and a dash one that wasn't obtained.", "points": ["-0.53 | -4.12 | 2.675 | 5.847", "-0.43 | -3.33 | 1.465 | 4.528", "-0.31 | -2.45 | 0.653 | 3.492", "-0.21 | -1.61 | 0.238 | 2.776", "0.00 | 0.00 | 0.000 | 1.800", "0.10 | 0.78 | 0.036 | 1.446", "0.20 | 1.57 | 0.125 | 1.149", "0.30 | 2.35 | 0.246 | 0.899", "0.40 | 3.13 | 0.382 | 0.685", "0.50 | 3.91 | 0.525 | 0.502", "0.60 | 4.70 | 0.668 | 0.344", "0.70 | 5.48 | 0.812 | 0.211", "0.80 | 6.26 | 0.959 | 0.103", "0.90 | 7.05 | 1.117 | 0.029", "1.00 | 7.83 | 1.301 | 0.000", "1.23 | 9.61 | 1.937 | 0.229", "1.35 | 10.57 | 2.541 | 0.662", "1.47 | 11.52 | (3.475) | 1.471", "1.58 | 12.36 | (4.740) | 2.678"]}, "host_crystal": {"primitive_cell_Å": ["3.9352 0.0000 0.0000", "-1.9676 3.4080 0.0000", "0.0000 0.0000 6.1270"], "supercell_matrix": [[2, 4, 0], [2, -2, 0], [-1, -2, -2]], "nearest_image_Å": 13.6, "means_over_directions_in_r²SCAN": {"optical_permittivity": 4.45, "static_permittivity": 26.2, "mean_longitudinal_optical_phonon_meV": 64}, "masses_of_one_band_and_valley_in_HSE06": {"electron": {"density_of_states": 1.0, "harmonic_mean": 1.0}, "hole": {"density_of_states": 2.3, "harmonic_mean": 1.9}}}, "notes_on_the_results": {"notes_with_values_in_HSE06_unless_they_name_another_method": ["In Cu_La(-1), Cu has left its site.", "In Cu_La(-2), Cu has left its site.", "When the lowest Cu_La(-2) was given a hole, it relaxed to a state 0.11 eV above the lowest Cu_La(-1).", "In HSE06, DD-r²SCAN, HISS and r²SCAN an atom moves by over 0.6 Å, so one straight vibration describes the change only roughly."]}, "run_times": ["HSE06 relaxation and search for lower electronic states in our DFT code, 4 runs (120 atoms): 24 to 39 s each on one H100.", "HSE06 in our DFT code: both charges' relaxations, the points of both curves, and the searches for lower electronic states (120 atoms): 232 s on one H100.", "HSE06 relaxation of the perfect supercell, and band edges in the primitive cell, in our DFT code (120 atoms): 19 s on one H200.", "HSE06 electron–phonon couplings with the band edges in our DFT code (120 atoms): 217 s on one H100.", "DD-r²SCAN in our DFT code: both charges' relaxations, the points of both curves, and the searches for lower electronic states (120 atoms): 286 s on one H100.", "DD-r²SCAN relaxation of the perfect supercell, and band edges in the primitive cell, in our DFT code (120 atoms): 19 s on one H200.", "HISS in our DFT code: both charges' relaxations, the points of both curves, and the searches for lower electronic states (120 atoms): 293 s on one H100.", "HISS relaxation of the perfect supercell, and band edges in the primitive cell, in our DFT code (120 atoms): 31 s on one H200.", "r²SCAN in our DFT code: both charges' relaxations, the points of both curves, and the searches for lower electronic states (120 atoms): 886 s on 32 vCPUs (AMD EPYC).", "r²SCAN relaxation of the perfect supercell, and band edges in the primitive cell, in our DFT code (120 atoms): 18 s on 32 vCPUs (AMD EPYC)."]}